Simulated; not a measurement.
{"formula": "MgFeGe2O6", "space_group": "C2/c", "property": "band gap and magnetic moments under pressure", "method": {"name": "r²SCAN+U (U = 2.5 eV on Fe), from cells of slightly less and more volume with the shape and atoms relaxed, at 0 K", "program": "dft", "known_error": "In our tests of r²SCAN on nine mostly stiff crystals without moments, the gap's dE/d ln V was on average 1.0 eV from the measured one and its dE/dP 7 meV per GPa, though a soft crystal's error per GPa can be many times that, and those tests say nothing of a magnet's slopes."}, "notes": ["The remaining notes are on the crystal's structure and ground state.", "In our tests on oxides, the gap in r²SCAN with a U missed measured ones by 0.5 eV on average, and was about as often too wide as too narrow.", "r²SCAN+U can choose the wrong magnetic order, or give one to a crystal that really has none."], "caution": "Some of these results are doubtful; see the notes after them.", "values": {"gap_slope_with_pressure_meV_per_GPa": -4.6, "gap_slope_with_log_volume_eV": 0.58, "least_direct_gap_slope_with_log_volume_eV": 0.58, "log_moment_slope_with_log_volume": 0.02, "hydrostatic_bulk_modulus_GPa": 128}, "structure": {"cell": {"a": 9.671, "b": 9.041, "c": 5.174, "beta": 99.8}, "sites": [["Mg", "4e", 0, 0.2294, 0.25], ["Fe", "4e", 0, 0.5913, 0.25], ["Ge", "8f", 0.198, 0.0941, 0.7886], ["O", "8f", 0.1147, 0.2391, 0.6151], ["O", "8f", 0.1194, 0.405, 0.141], ["O", "8f", 0.1395, 0.0696, 0.0997]], "relaxed_in": "r²SCAN+U (U = 2.5 eV on Fe)", "starting_structure": "a calculated one from the Materials Project"}, "ground_state": {"method": "r²SCAN+U", "program": "dft", "energy_above_hull_meV_per_atom": 9, "band_gap_eV": 1.3, "magnetic_order": "antiferromagnetic"}, "notes_on_the_results": {"notes": ["With 2% less and more volume (steps of 0.02 in ln V), and the shape and atoms relaxed, in the same magnetic order, the pressure changes by +2.71 and −2.40 GPa, which is a bulk modulus of 128 GPa. Each 1% of volume changes a by 0.36%, b by 0.40% and c by 0.30%, and the angles too.", "The r²SCAN+U gap changes by −8 meV when squeezed and by +15 meV when stretched, so dE/d ln V is 0.58 eV and dE/dP is −4.6 meV per GPa. The two sides differ, so that slope is rough.", "The gap stays direct, so the least direct gap has nearly the same slope.", "The integral of the spin density's size, which is 0.40 μB per atom, changes by −0.04% when squeezed and by +0.04% when stretched, so d ln m/d ln V is 0.02.", "A slope of under 1 eV in the volume is within the method's error, so even its sign is unsure."]}, "run_times": {"this_property": ["r²SCAN+U relaxation in a fixed cell, 7 runs (40 atoms, 84 k-points, spin-polarised): from 56 s (2 steps) to 2.0 min (5 steps) on 16 vCPUs (AMD EPYC), summing to 11 min.", "r²SCAN+U single point with band energies, 3 runs (40 atoms, 84 k-points, bands at 56 k-points, spin-polarised): 59 to 65 s each on 16 vCPUs (AMD EPYC), summing to 3.1 min.", "Together these used 3.8 vCPU-hours."]}}